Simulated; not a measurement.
{"formula": "CdBeS2", "space_group": "Pna2_1", "property": "elastic stiffness", "method": {"name": "r²SCAN, from the stresses under strains of about 1% with the atoms relaxed, at 0 K", "program": "dft", "known_error": "In our tests of r²SCAN on semiconductors and insulators without moments, the bulk modulus was typically 6% from the measured one (167 crystals), and the shear modulus 4%, mostly too high (57)."}, "notes": ["The constants are the independent ones, in Voigt's notation, with x along a and y in the plane of a and b.", "The first three moduli are a polycrystal's, as Hill's means of Reuss's and Voigt's bounds, and they give the sound speeds and the Debye temperature. The hydrostatic bulk modulus is a single crystal's, in the limit of zero pressure. The minimum conductivity is Cahill's estimate of what vibrations alone would carry in the same solid fully disordered, at high temperature, and isn't the crystal's.", "An elastically stable crystal can still have unstable vibrations.", "The remaining notes are on the crystal's structure and ground state.", "The gap in r²SCAN is typically 20 to 30% too narrow, by our tests."], "structure": {"cell": {"a": 6.443, "b": 7.657, "c": 6.196}, "sites": [["Cd", "4a", 0.0892, 0.1223, 0], ["Be", "4a", 0.0707, 0.6257, 0.0008], ["S", "4a", 0.0502, 0.596, 0.6592], ["S", "4a", 0.1111, 0.1543, 0.5927]], "relaxed_in": "r²SCAN", "starting_structure": "a calculated one from the Alexandria database"}, "values": {"bulk_modulus_GPa": 76.5, "shear_modulus_GPa": 34.5, "young_modulus_GPa": 90.0, "poisson_ratio": 0.3, "elastically_stable": true, "elastic_constants_GPa": {"C11": 116, "C12": 58.2, "C13": 41.7, "C22": 127, "C23": 51.2, "C33": 145, "C44": 32.6, "C55": 27.6, "C66": 36.5}, "density_g_per_cm3": 4.03, "hydrostatic_bulk_modulus_GPa": 76.2, "bulk_modulus_bounds_GPa": [76.2, 76.7], "shear_modulus_bounds_GPa": [33.9, 35.1], "universal_anisotropy_index": 0.19, "bulk_over_shear_modulus": 2.21, "young_moduli_along_x_y_z_GPa": [86.5, 90.6, 121], "linear_compressibilities_along_x_y_z_per_TPa": [5.25, 3.85, 4.02], "longitudinal_sound_speed_km_per_s": 5.51, "transverse_sound_speed_km_per_s": 2.93, "mean_sound_speed_km_per_s": 3.27, "debye_temperature_K": 364, "minimum_lattice_thermal_conductivity_W_per_m_K": 0.88}, "ground_state": {"method": "r²SCAN", "program": "dft", "energy_above_hull_meV_per_atom": 31, "magnetic_order": "none"}, "run_times": {"this_property": ["r²SCAN relaxation in a fixed cell for the elastic constants, 7 runs (16 atoms, 72 k-points): from 15 s (1 step) to 66 s (5 steps) on 4 vCPUs, summing to 5.3 min."]}}